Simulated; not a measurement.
{"formula": "Sc3Ir2Pd", "space_group": "P4/mmm", "property": "Mössbauer parameters", "of": {"nucleus": "193Ir"}, "method": {"name": "r²SCAN", "program": "dft", "known_error": "These runs use's own PAW data, which differ from the ground state's."}, "notes": ["Spin–orbit coupling is left out, which can move the gradients at and beside Ir. In our tests it moved some heavy elements' by next to nothing, and Bi's in Bi₂Se₃ by over half."], "values": {"sites": {"Ir": {"isomer_shift_mm_per_s": 1.33, "quadrupole_splitting_mm_per_s": 1.28, "Vzz_1e21_V_per_m2": 8.28, "asymmetry": 0, "Vzz_axis": "along c"}}}, "structure": {"cell": {"a": 3.162, "c": 10.203}, "sites": [["Sc", "1a", 0, 0, 0], ["Sc", "2g", 0, 0, 0.3254], ["Ir", "2h", 0.5, 0.5, 0.1655], ["Pd", "1d", 0.5, 0.5, 0.5]], "relaxed_in": "r²SCAN", "starting_structure": "a calculated one from the Alexandria database"}, "ground_state": {"method": "r²SCAN", "program": "dft", "energy_above_hull_meV_per_atom": 7, "magnetic_order": "none"}, "notes_on_the_results": {"notes": ["The parameters are for atoms at rest. Velocities are for the γ ray of 73 keV. The splitting has the sign of eQVzz, for the ground level's tabulated quadrupole moment Q of +751 mb (Stone, IAEA, INDC(NDS)-0833, 2021).", "By Löwdin's projections in the DFT code, Ir's d orbitals hold 8.12 electrons, and dxy + dx²−y² − (dxz + dyz)/2 − dz² is −0.09, with z along the axis of Vzz. These counts move charge from anions to cations, so they compare only between sites with like neighbours, and to about 0.03 electron. A positive imbalance makes Vzz more positive, but uneven p orbitals, which aren't counted, often outweigh it.", "The isomer shift is against Ir metal, from the density at the nucleus by a straight line that is fitted to the measured shifts of 7 sites. So few sites make the known error itself unsure, and five of them are complex ions, which we calculated in salts of our own choice."]}, "run_times": {"this_property": ["r²SCAN single point with electric field gradients (6 atoms, 3,888 k-points): 36 s on 4 vCPUs (Intel Xeon).", "r²SCAN single point with electric field gradients on a coarser k-mesh as a check (6 atoms, 1,800 k-points): 20 s on 4 vCPUs (Intel Xeon).", "r²SCAN single point (6 atoms, 864 k-points): 18 s on 4 vCPUs (AMD EPYC).", "Together these used 4.9 vCPU-minutes."]}}